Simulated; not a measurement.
{"formula": "YTiRh2", "space_group": "P4/mmm", "property": "plasma frequency and Fermi velocity", "method": {"name": "r²SCAN", "program": "The DFT code and BoltzTraP2 26.3.1", "known_error": "In our tests on 28 metals, its plasma frequencies missed the measured ones by 13% in the median and were mostly too high, most of all in the magnets Fe and FeSn, at 1.7 and 2.6 times the measured."}, "notes": ["BoltzTraP2 interpolated the bands from 4609 irreducible k-points. The sums over the Fermi surface are at 300 K, without spin–orbit coupling. The plasma frequency is Drude's, unscreened. All electrons are taken to have one mean free path λ, which isn't calculated. Correlations that make electrons heavier are left out."], "values": {"plasma_frequency_eV": 4.16, "rms_fermi_velocity_1e5_m_per_s": 4.02, "resistivity_times_mean_free_path_1e-16_ohm_m2": 12.7, "lowest_plasma_frequency_eV": 3.91, "highest_plasma_frequency_eV": 4.62, "resistivity_times_mean_free_path_along_best_axis_1e-16_ohm_m2": 10.1, "resistivity_times_mean_free_path_along_worst_axis_1e-16_ohm_m2": 14.5}, "structure": {"cell": {"a": 3.138, "c": 7.009}, "sites": [["Y", "1a", 0, 0, 0], ["Ti", "1b", 0, 0, 0.5], ["Rh", "2h", 0.5, 0.5, 0.2914]], "relaxed_in": "r²SCAN", "starting_structure": "a calculated one from the Alexandria database"}, "ground_state": {"method": "r²SCAN", "program": "dft", "energy_above_hull_meV_per_atom": 41, "magnetic_order": "none"}, "notes_on_the_results": {"notes": ["The plasma frequency is 3.91 eV in the ab plane and 4.62 along c, with a root mean square of 4.16. On their own k-mesh, these sums have 0.71 states per eV and atom at the Fermi level.", "The resistivity times λ is 14.5 × 10⁻¹⁶ Ω m² in the ab plane and 10.1 along c, with a harmonic mean of 12.7."]}, "run_times": {"this_property": ["r²SCAN single point with band energies, 7 runs (4 atoms, 648 k-points): from 8 s (bands at 115 k-points) to 15 s (bands at 320 k-points) on 4 vCPUs (AMD EPYC), summing to 79 s.", "r²SCAN single point with band energies, 3 runs (4 atoms, 648 k-points): from 9 s (bands at 1,680 k-points) to 19 s (bands at 2,305 k-points) on 16 vCPUs, summing to 41 s.", "BoltzTraP2, band interpolation and Boltzmann transport, 4 runs (4 atoms, 6 bands): from 8 s (276 irreducible k-points) to 26 s (1,680 irreducible k-points) on 4 vCPUs (AMD EPYC), summing to 55 s.", "BoltzTraP2, band interpolation and Boltzmann transport (4 atoms, 6 bands, 4,609 irreducible k-points): 1.7 min on 32 vCPUs (AMD EPYC).", "Together these used 74 vCPU-minutes."]}}